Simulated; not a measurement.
{"material": "amorphous Hf₅₁Y₂₈Al₂₁ oxynitride with 47% N", "family": "amorphous high-κ oxides", "design": {"base": "Hf", "second": "Y", "second_percent": 28, "third": "Al", "third_percent": 21, "fourth": null, "fourth_percent": 0, "nitrogen": 47}, "nominal_atomic_percent": {"Al": 8.67, "Hf": 21.07, "N": 27.59, "O": 31.11, "Y": 11.57}, "method": "One cell of this glass, which learned potentials quenched from the melt and DFT then relaxed. One cell's values scatter about the glass's. Springs kept the hot anions from pairing. So fast a quench leaves more disorder than a real glass has, and the composition may really crystallise or unmix. VASP then calculated the cells in r²SCAN+rVV10 at one k-point, without spin. A cell counts as relaxed if no force is over 0.15 eV/Å. A learned potential proposes how the ions follow a strain or a field, and directions in which it slides are pinned. That can leave one cell's modulus a fifth too high. The moduli are Voigt's averages, an upper bound. Neighbours are counted within 1.32 times the cation's usual distance to its three nearest anions, and their means are over the cations. The mean bond length averages each kind of bond's median. The formation energy is from the elements' crystals and molecules, whose runs had their own cutoff and k-meshes, with no correction. The electrons' responses are plain r²SCAN's. The spectrum is of independent electrons on a finer mesh, with the empty bands raised by HSE06's shift. Tauc's line is fitted where α is 30,000 to 200,000 per cm, and no gap is given where it ends well below the cells' lowest transitions. The index is at 633 nm, from ε∞ in a finite field, with that spectrum's dispersion.", "check_against_measurements": {"summary": "Against measurements on dense films and bulk glasses of oxides and oxynitrides, this method's mean error, and its root-mean-square error in a change, were: density 1% low and 5% (45 cases); Young's modulus 18% low and 21% (29 cases); index 1% high and 3% (34 cases); dielectric constant κ 3% low and 37% (76 cases); Tauc gap 13% low and 23% (31 cases, and 1 with no value). Over amorphous materials of all sorts, they were 1% high and 2% for 50 bond lengths, and 1% high and 13% for 53 coordination numbers. No formation energy or thermal conductivity was compared.", "properties": {"density": {"bar": "met", "least_change_taken_as_resolved": "12%"}, "Young's modulus": {"bar": "missed, with an error in a change of 21% (23% among films), against a bar of 11% and 64% for predicting no change", "least_change_taken_as_resolved": "26%"}, "refractive index": {"bar": "missed, with an error in a change of 4.1% among films, against a bar of 3.5% and 19% for predicting no change", "least_change_taken_as_resolved": "7%"}, "dielectric constant κ": {"bar": "missed, with an error in a change of 37% (45% among films), against a bar of 15% and 90% for predicting no change", "least_change_taken_as_resolved": "57%"}, "Tauc gap": {"bar": "missed, with an error in a change of 23%, against a bar of 9% and 39% for predicting no change", "least_change_taken_as_resolved": "26%"}, "mean bond length": {"bar": "missed, with an error in a change of 2.7% among films, against a bar of 2% and 22% for predicting no change", "least_change_taken_as_resolved": "4%"}, "mean coordination number": {"bar": "missed, with an error in a change of 13% (15% among films), against a bar of 10% and 69% for predicting no change", "least_change_taken_as_resolved": "17%"}}}, "atoms_in_the_cell": {"Al": 8, "Hf": 21, "N": 27, "O": 30, "Y": 11}, "density_g_per_cm3": 7.469, "youngs_modulus_gpa": 127.196, "mean_coordination": 5.425, "mean_bond_length_angstrom": 2.14, "formation_energy_ev_per_atom": -2.662, "static_dielectric_constant": 23.846, "refractive_index": 2.319, "tauc_gap_ev": 3.354, "bulk_modulus_gpa": 124.178, "shear_modulus_gpa": 47.844, "electronic_dielectric_constant": 5.081, "hse06_gap_between_levels_at_gamma_ev": 3.702, "failures": [], "structure_from_the_learned_potential": {"cubic_cell_side_angstrom": 10.933, "positions_angstrom": {"Al": [[9.48, 3.472, 1.943], [2.318, 3.636, 9.383], [0.253, 10.3, 6.508], [10.041, 6.669, 2.976], [4.124, 7.209, 1.87], [4.354, 5.928, 10.032], [10.659, 9.447, 3.888], [7.745, 8.936, 5.607]], "Hf": [[2.407, 5.849, 6.657], [8.195, 9.604, 8.985], [10.803, 4.417, 4.31], [7.287, 6.401, 3.399], [7.278, 6.594, 8.355], [1.467, 2.454, 6.402], [2.112, 7.749, 4.095], [4.764, 9.028, 9.09], [8.632, 0.899, 4.115], [4.747, 3.665, 6.957], [6.046, 0.715, 6.373], [6.099, 2.697, 3.776], [5.111, 6.861, 6.042], [9.775, 0.735, 0.05], [0.675, 1.643, 2.756], [5.506, 9.497, 3.818], [10.473, 8.778, 0.968], [1.402, 0.201, 9.198], [8.98, 1.674, 7.333], [6.619, 0.144, 0.931], [10.401, 4.482, 8.176]], "N": [[2.62, 3.729, 7.531], [7.718, 2.147, 5.732], [9.738, 2.73, 3.615], [3.442, 4.397, 10.621], [6.462, 9.59, 10.036], [0.339, 8.064, 2.76], [0.671, 10.189, 0.095], [10.538, 5.047, 2.171], [7.079, 10.485, 4.989], [8.574, 7.121, 1.894], [7.098, 1.259, 2.692], [1.379, 5.799, 4.832], [10.243, 0.002, 2.91], [2.801, 9.673, 9.163], [4.185, 7.653, 0.047], [10.593, 3.417, 6.453], [3.653, 8.69, 2.915], [3.247, 7.725, 5.973], [4.923, 2.364, 5.464], [6.431, 7.78, 4.727], [1.509, 0.581, 7.124], [4.099, 5.173, 5.61], [8.128, 8.398, 7.316], [9.304, 5.881, 4.559], [8.768, 3.358, 8.588], [6.291, 5.706, 9.937], [1.059, 9.298, 5.163]], "O": [[10.536, 2.266, 1.074], [7.85, 1.339, 10.746], [7.633, 0.304, 7.873], [3.225, 6.43, 8.623], [5.73, 6.546, 2.184], [0.636, 6.291, 7.709], [8.243, 3.997, 0.836], [2.874, 6.122, 2.5], [2.194, 1.894, 9.893], [0.251, 7.118, 10.916], [9.282, 8.708, 4.752], [0.091, 9.127, 7.869], [4.691, 0.477, 0.656], [8.849, 9.867, 0.264], [9.002, 5.804, 7.504], [4.461, 10.714, 4.984], [5.531, 7.605, 7.873], [4.676, 3.236, 2.548], [9.883, 0.393, 5.935], [4.984, 10.365, 7.568], [6.899, 4.526, 4.009], [1.883, 3.395, 2.03], [2.296, 0.741, 2.059], [1.558, 2.692, 4.439], [5.711, 2.562, 8.294], [0.671, 4.35, 9.818], [8.457, 7.505, 9.865], [10.16, 0.67, 9.034], [6.408, 9.404, 2.017], [6.363, 5.254, 6.943]], "Y": [[10.112, 7.425, 6.432], [1.491, 7.805, 9.171], [6.714, 7.74, 0.481], [3.105, 9.968, 6.423], [9.245, 5.795, 0.202], [1.564, 5.238, 0.921], [2.994, 9.923, 1.042], [8.108, 4.356, 5.908], [3.484, 2.372, 0.914], [6.993, 3.334, 9.911], [3.16, 4.273, 3.764]]}}, "structure_relaxed_by_dft": {"cubic_cell_side_angstrom": 10.885, "positions_angstrom": {"Al": [[9.437, 3.449, 1.94], [2.264, 3.639, 9.377], [0.241, 10.274, 6.472], [10.044, 6.622, 2.944], [4.205, 7.236, 1.93], [4.323, 5.917, 9.999], [10.651, 9.418, 3.851], [7.71, 8.845, 5.573]], "Hf": [[2.404, 5.906, 6.666], [8.246, 9.551, 8.882], [10.778, 4.38, 4.256], [7.294, 6.375, 3.345], [7.271, 6.552, 8.246], [1.504, 2.466, 6.388], [2.153, 7.734, 4.047], [4.689, 8.908, 9.039], [8.58, 0.808, 4.182], [4.736, 3.744, 6.951], [5.975, 0.782, 6.486], [6.063, 2.61, 3.793], [5.115, 6.922, 5.918], [9.702, 0.691, 0.118], [0.677, 1.621, 2.736], [5.677, 9.838, 3.717], [10.305, 8.695, 1.017], [1.339, 0.196, 9.17], [8.936, 1.7, 7.348], [6.551, 10.859, 0.785], [10.378, 4.485, 8.125]], "N": [[2.596, 3.787, 7.54], [7.659, 2.124, 5.709], [9.593, 2.705, 3.614], [3.441, 4.366, 10.572], [6.452, 9.452, 9.903], [0.373, 8.025, 2.759], [0.535, 10.104, 0.065], [10.543, 4.99, 2.165], [7.069, 10.444, 5.166], [8.623, 7.103, 1.825], [6.779, 0.863, 2.842], [1.353, 5.776, 4.853], [10.17, 10.877, 2.846], [2.749, 9.649, 9.206], [4.165, 7.612, 0.089], [10.536, 3.329, 6.462], [3.688, 8.714, 2.951], [3.235, 7.744, 5.958], [4.828, 2.469, 5.446], [6.449, 7.805, 4.597], [1.496, 0.605, 7.105], [4.077, 5.212, 5.602], [8.134, 8.319, 7.264], [9.275, 5.866, 4.513], [8.734, 3.387, 8.613], [6.23, 5.677, 9.82], [1.073, 9.304, 5.134]], "O": [[10.494, 2.256, 1.069], [7.774, 1.375, 10.826], [7.588, 0.303, 7.879], [3.217, 6.533, 8.621], [5.752, 6.416, 2.125], [0.621, 6.3, 7.701], [8.194, 4.006, 0.856], [2.949, 6.127, 2.57], [2.109, 1.905, 9.863], [0.289, 7.086, 0.057], [9.26, 8.741, 4.717], [0.042, 9.14, 7.85], [4.627, 0.396, 0.553], [8.686, 9.82, 0.322], [8.987, 5.752, 7.384], [4.48, 10.819, 4.979], [5.543, 7.588, 7.757], [4.684, 3.166, 2.523], [9.828, 0.421, 5.918], [4.893, 10.342, 7.588], [6.859, 4.479, 3.958], [1.908, 3.387, 2.052], [2.258, 0.717, 2.008], [1.514, 2.657, 4.421], [5.772, 2.491, 8.143], [0.637, 4.401, 9.829], [8.509, 7.411, 9.786], [10.001, 0.613, 9.016], [6.318, 9.204, 1.88], [6.363, 5.254, 6.843]], "Y": [[10.107, 7.363, 6.316], [1.399, 7.823, 9.173], [6.733, 7.589, 0.412], [3.094, 9.976, 6.325], [9.341, 5.693, 0.13], [1.65, 5.269, 0.967], [2.951, 9.813, 1.004], [8.084, 4.317, 5.815], [3.471, 2.32, 0.906], [6.931, 3.333, 9.903], [3.218, 4.217, 3.78]]}}, "run_times": ["melt and quench on the learned potential PET-MAD-S 1.6 (with VASP's single points, to correct its pressure), 6 runs (97 to 104 atoms): 4,486 to 7,987 s each on 4 vCPUs (AMD EPYC, Intel Xeon).", "r²SCAN+rVV10 relaxation in VASP, 6 runs (97 to 104 atoms): 503 to 1,116 s each on 16 vCPUs (AMD EPYC, Intel Xeon).", "r²SCAN response to a field in VASP, 4 runs (97 to 104 atoms): 1,962 to 3,185 s each on 16 vCPUs (AMD EPYC).", "r²SCAN+rVV10 force constants in VASP, 4 runs (97 to 104 atoms): 568 to 952 s each on 16 vCPUs (AMD EPYC, Intel Xeon).", "r²SCAN+rVV10 elastic constants in VASP, 6 runs (97 to 104 atoms): 1,015 to 1,840 s each on 16 vCPUs (AMD EPYC).", "HSE06 levels in VASP, 4 runs (97 to 104 atoms): 354 to 418 s each on 16 vCPUs (AMD EPYC, Intel Xeon).", "r²SCAN optical spectrum in VASP, 4 runs (97 to 104 atoms): 708 to 1,013 s each on 16 vCPUs (AMD EPYC, Intel Xeon)."]}